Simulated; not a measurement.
{"formula": "La3AsO3", "space_group": "R-3", "property": "elastic stiffness", "method": {"name": "r²SCAN, from the stresses under strains of about 1% with the atoms relaxed, at 0 K", "program": "dft", "known_error": "In our tests of r²SCAN on semiconductors and insulators without moments, the bulk modulus was typically 6% from the measured one (167 crystals), and the shear modulus 4%, mostly too high (57)."}, "notes": ["The constants are the independent ones, in Voigt's notation, with x along a and y in the plane of a and b.", "The first three moduli are a polycrystal's, as Hill's means of Reuss's and Voigt's bounds, and they give the sound speeds and the Debye temperature. The hydrostatic bulk modulus is a single crystal's, in the limit of zero pressure. The minimum conductivity is Cahill's estimate of what vibrations alone would carry in the same solid fully disordered, at high temperature, and isn't the crystal's.", "An elastically stable crystal can still have unstable vibrations."], "caution": "The crystal's structure or ground state is in some doubt; see the notes after the results.", "values": {"bulk_modulus_GPa": 82.6, "shear_modulus_GPa": 39.1, "young_modulus_GPa": 101, "poisson_ratio": 0.3, "elastically_stable": true, "elastic_constants_GPa": {"C11": 129, "C12": 64.8, "C13": 54.7, "C33": 137, "C44": 47.5, "C14": 0.7, "C15": -6.2}, "density_g_per_cm3": 5.71, "hydrostatic_bulk_modulus_GPa": 82.6, "bulk_modulus_bounds_GPa": [82.6, 82.6], "shear_modulus_bounds_GPa": [38.0, 40.1], "universal_anisotropy_index": 0.27, "bulk_over_shear_modulus": 2.11, "young_moduli_along_x_y_z_GPa": [87.9, 87.9, 107], "linear_compressibilities_along_x_y_z_per_TPa": [4.02, 4.02, 4.08], "longitudinal_sound_speed_km_per_s": 4.85, "transverse_sound_speed_km_per_s": 2.61, "mean_sound_speed_km_per_s": 2.92, "debye_temperature_K": 308, "minimum_lattice_thermal_conductivity_W_per_m_K": 0.71}, "structure": {"cell": {"a": 7.06, "c": 21.808}, "sites": [["La", "18f", 0.0031, 0.3577, 0.4031], ["As", "6c", 0, 0, 0.1665], ["O", "18f", 0.0089, 0.3212, 0.6251]], "relaxed_in": "r²SCAN", "starting_structure": "a calculated one from the Alexandria database"}, "ground_state": {"method": "r²SCAN", "program": "dft", "energy_above_hull_meV_per_atom": 83, "magnetic_order": "none"}, "notes_on_the_results": {"notes": ["The remaining notes are on the crystal's structure and ground state.", "Another structure of this formula, one built by analogy with a form of La₃SbO₃, in space group C2/m, lies 57 meV per atom below the crystal.", "At its size, the gap in r²SCAN is typically 20 to 40% too narrow, by our tests, and can be under half the real one."]}, "run_times": {"this_property": ["r²SCAN relaxation in a fixed cell for the elastic constants, 5 runs (14 atoms, 196 k-points): from 12 s (3 steps) to 95 s (4 steps) on 16 vCPUs, summing to 4.5 min."]}}